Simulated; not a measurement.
{"formula": "MnPd6Al5", "space_group": "Cmmm", "property": "relaxed structure and formation energy", "method": {"name": "r²SCAN", "program": "dft", "known_error": "On magnetic metals in our tests, it missed measured formation enthalpies by 0.08 eV per atom and volumes by 2% on average. Its competing phases and elements may have used any of our builds. Put on one zero, their energies agreed within 0.13 meV per atom in nine of ten, but about one magnetic run in fifty ended in another state."}, "notes": ["A learned potential took the relaxation's first steps, and DFT finished it. No distortion of lower symmetry was looked for, except any that an order of spins or orbitals brings, so the crystal may be unstable against one.", "The hull is built from a list of measured and predicted phases of these elements, in the same method. Most of those were relaxed by a learned potential and then loosely by DFT, which in a few left the potential's cell as it was.", "In our tests the cohesive energies of 22 transition metals missed by 0.4 eV per atom on average, and a compound carries its elements' errors in proportion.", "The states at the Fermi level are averaged over about 0.1 eV.", "A label such as Pd1 counts that element's sites, in the structure's order.", "The formation energy is relative to antiferromagnetic δ-Mn (lower in r²SCAN than its usual form), fcc Pd (ferromagnetic in r²SCAN, unlike the real metal; the moments lower that metal by about 10 meV per Pd atom) and fcc Al.", "Our list of phases has no other structure of this formula, so none was compared.", "r²SCAN can give a metal moments that are too large, or that the real one lacks, and can choose the wrong order."], "values": {"formation_energy_eV_per_atom": -0.838, "energy_above_hull_meV_per_atom": 25, "cohesive_energy_eV_per_atom": 4.65, "band_gap_eV": 0.0, "states_at_fermi_level_per_eV_per_atom": 0.32, "unenhanced_sommerfeld_coefficient_mJ_per_K2_per_mol_of_atoms": 0.74, "density_g_per_cm3": 7.99, "volume_Å3_per_atom": 14.34, "magnetic_order": "antiferromagnetic", "kind_of_order_is_decided_in_this_method": true, "net_moment_μB_per_formula_unit": 0.0, "dimensions_of_bonding": 3, "is_polar": false, "nearest_neighbours_Å": {"Pd–Al": 2.61, "Mn–Pd": 2.68}, "neighbours": {"Mn": "8 Pd (4 at 2.68 and 4 at 2.70 Å) and 6 Al (4 at 3.04 and 2 at 3.06 Å)", "Pd1": "6 Al (2 at 2.61, 2 at 2.62 and 2 at 2.65 Å), 2 Mn at 2.68 Å and 6 Pd (1 at 2.95, 4 at 3.10 and 1 at 3.16 Å)", "Pd2": "7 Al at 2.61 to 2.69 Å, 1 Mn at 2.70 Å and 6 Pd at 2.99 to 3.10 Å", "Al1": "8 Pd (4 at 2.62 and 4 at 2.69 Å), 4 Al at 3.05 Å and 2 Mn at 3.06 Å", "Al2": "8 Pd (4 at 2.65 and 4 at 2.66 Å), 2 Mn at 3.04 Å and 4 Al (2 at 3.06 and 2 at 3.12 Å)", "Al3": "8 Pd (4 at 2.61 and 4 at 2.64 Å) and 6 Al (2 at 3.05, 2 at 3.06 and 2 at 3.08 Å)"}, "lowest_mixture_of_other_formulas": [{"formula": "PdAl", "space_group": "P2_13", "share_of_atoms": 0.833, "formation_energy_eV_per_atom": -0.926, "structure_is_from": "the Materials Project"}, {"formula": "MnPd", "space_group": "P4/mmm", "share_of_atoms": 0.167, "formation_energy_eV_per_atom": -0.544, "structure_is_from": "the Materials Project"}], "energy_above_that_mixture_meV_per_atom": 25}, "structure": {"cell": {"a": 4.332, "b": 12.993, "c": 6.114}, "sites": [["Mn", "2a", 0, 0, 0], ["Pd", "4l", 0, 0.5, 0.2587], ["Pd", "8n", 0, 0.1708, 0.2526], ["Al", "2d", 0, 0, 0.5], ["Al", "4i", 0, 0.3362, 0], ["Al", "4j", 0, 0.3344, 0.5]], "relaxed_in": "r²SCAN", "before_relaxation": {"source": "a calculated one from the Alexandria database", "space_group": "Cmmm", "cell": {"a": 4.316, "b": 12.952, "c": 6.282}, "sites": [["Mn", "2a", 0, 0, 0], ["Pd", "4l", 0, 0.5, 0.2611], ["Pd", "8n", 0, 0.1701, 0.2521], ["Al", "2d", 0, 0, 0.5], ["Al", "4i", 0, 0.3376, 0], ["Al", "4j", 0, 0.3336, 0.5]]}}, "run_times": {"relaxation_and_ground_state": ["The learned potential PET-OMat, first guess at the structure, which DFT may not use (12 atoms): 10 s on 4 vCPUs (AMD EPYC).", "r²SCAN single point, 2 runs (12 atoms, spin-polarised): 13 s (48 k-points) and 21 s (192 k-points, light settings) on 4 vCPUs (AMD EPYC).", "r²SCAN single point, 9 runs (spin-polarised): from 14 s (24 atoms, 96 k-points, light settings) to 36 s (48 atoms, 48 k-points, light settings) on 16 vCPUs (AMD EPYC), summing to 3.1 min.", "r²SCAN relaxation, 2 runs (spin-polarised): 17 s (12 atoms, 216 k-points, 6 steps) and 49 s (24 atoms, 288 k-points, 5 steps) on 16 vCPUs (AMD EPYC).", "r²SCAN single point with band energies (24 atoms, 288 k-points, bands at 114 k-points, spin-polarised): 64 s on 16 vCPUs (AMD EPYC).", "Together these used 88 vCPU-minutes."]}}